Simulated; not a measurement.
{"formula": "RbBiCu2F8", "space_group": "I422", "property": "effective masses", "method": {"name": "r²SCAN without spin–orbit coupling or phonons, as the bare bands' conductivity masses, averaged over each edge's carriers at 300 K", "program": "The DFT code and BoltzTraP2 26.3.1"}, "notes": ["A carrier's mass is the harmonic mean over directions.", "The distance to the next band is the least at one k-point, among the states within 0.1 eV of the edge.", "Spin–orbit coupling on its heavy atoms can change the masses markedly.", "Spin–orbit coupling splits a degenerate valence top, and can make the holes' density-of-states mass lighter.", "The moments are held in their order, which a real crystal may have lost at 300 K. Another order, even of nearly the same energy, can halve or double a heavy mass.", "Values are capped at 50 mₑ. A heavier mass is only rough, and the interpolation's noise can make it far too light.", "The remaining notes are on the crystal's structure and ground state.", "With spin–orbit coupling a gap in r²SCAN is usually too narrow, so it needn't be nearer the real one than the gap without.", "r²SCAN can choose the wrong magnetic order, or give one to a crystal that really has none."], "caution": "Some of these results are doubtful; see the notes after them.", "structure": {"cell": {"a": 5.869, "c": 10.414}, "sites": [["Rb", "2a", 0, 0, 0], ["Bi", "2b", 0, 0, 0.5], ["Cu", "4d", 0, 0.5, 0.25], ["F", "16k", 0.1339, 0.3077, 0.6259]], "relaxed_in": "r²SCAN", "starting_structure": "a calculated one, made by putting other elements into a structure from the Materials Project or the Crystallography Open Database and relaxing it with the learned potential PET-OMat"}, "values": {"electron_mass_mₑ": 9.8, "electron_masses_by_direction_mₑ": {"in the ab plane": 7.1, "along c": 45}, "electron_density_of_states_mass_mₑ": 9.9, "effective_density_of_conduction_states_at_300_K_per_cm3": 7.8e+20, "distance_to_the_next_conduction_band_of_its_spin_eV": 0.0, "hole_mass_mₑ": 7.2, "hole_masses_by_direction_mₑ": {"in the ab plane": 4.9, "along c": "over 50"}, "hole_density_of_states_mass_mₑ": 9.2, "effective_density_of_valence_states_at_300_K_per_cm3": 7e+20, "distance_to_the_next_valence_band_of_its_spin_eV": 0.0}, "ground_state": {"method": "r²SCAN", "program": "dft", "energy_above_hull_meV_per_atom": 30, "magnetic_order": "antiferromagnetic"}, "notes_on_the_results": {"notes": ["Holes: 4.91 mₑ in the ab plane and 85 along c, with a harmonic mean of 7.16. Their density-of-states mass, with all bands and valleys, is 9.18 mₑ. Two bands of one spin meet at the edge, to within 5 meV.", "The gap of these bands, 2.18 eV, is well under HSE06's, 4.72, but HSE06 can overstate the gaps of such compounds, so either may be the nearer.", "The magnetic cell is twice as large as the crystal's primitive cell. That folds the bands, so the next band can be the same one, brought from another wavevector.", "The remaining notes are on the crystal's structure and ground state.", "Without a U, the gap in r²SCAN of a compound with moments on an open d shell can be several times too narrow."], "on_the_method": {"known_error": "We have no test on magnets or on bands as narrow as its electrons' and holes', whose masses depend strongly on the functional, and whose real carriers often hop as small polarons."}}, "run_times": {"this_property": ["r²SCAN single point with band energies, 5 runs (24 atoms, 128 k-points, spin-polarised): from 11 s (bands at 1 k-point) to 6.5 min (bands at 320 k-points) on 16 vCPUs, summing to 11 min.", "BoltzTraP2, band interpolation and Boltzmann transport (24 atoms, 20 bands, 122 irreducible k-points): 7 s on 4 vCPUs (AMD EPYC).", "Together these used 2.9 vCPU-hours."]}}